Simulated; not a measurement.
{"series": "H in the O vacancy → the vacancy + H on a nearby anion, in a cell of charge +1, at the vacancy that O213 leaves in a stack of amorphous HfO₂ on amorphous InGa₃Zn₂O₈, and in stacks made from the same glass, by the channel's share of In among In and Ga", "what_changes": "the channel's share of In among In and Ga, and with it the glass's own bonds and built-in field, as it rearranged when its cations were replaced. So a change between members is partly an accident of this small cell, and needn't have the sign of the mean over a film", "about": "These values are gathered from the members' own records, and the series may have further members that aren't given here. A pair of members is compared in the methods that have both. The methods disagree on it if two put it in opposite orders, each by more than any stated margin, and it's otherwise too close to tell if one is within that margin. Signs are counted likewise. A percentage is null where the mean size is within the margin. Agreement between methods doesn't show that they're right.", "quantities": [{"quantity": "the barrier from the start, in eV", "methods_and_checks": ["Plane-wave PAW DFT, with waves that fade out about a cutoff of 510 eV and end at 561, the one k-point (¼, ¼, ¼) and 0.01 eV of Gaussian smearing. A learned potential proposed each route, and r²SCAN and HSE06 each relaxed its ends and its elastic band, unless a member's note says otherwise. The other hybrids are single points on HSE06's path, and the other functionals on r²SCAN's. Each member has its own lowest route, so the partner atoms can differ, as well as what the series changes. A route has a start and an end. Each is this route's own local minimum, with the reactants or the products side by side, and their lowest form can lie well under it. Against 10 measured activation energies of H₂'s reaction with dangling bonds and of the H's loss, with zero-point terms, HSE06 was 0.35 eV off on average (16% of their size). That missed our marks, but beat predicting no change between like cases. The others' mean misses were: HISS 0.36 eV (17%), r²SCAN 0.39 eV (18%). At the Si and Ge of a channel, its barriers counted from H₂ in the gas were on average 0.33 eV too low (21%), and its energies to free an H atom 0.48 eV too high (18%). Some of the measured barriers count from H₂ dissolved in the oxide, which could move that first error by 0.1 eV (6%) either way. Those are all in Si, SiGe, SiC or SiO₂, and no other material's, passivant's or step's energy was checked."], "members": [{"member": "25%: a vacancy of O, with amorphous InGa₃Zn₂O₈", "note": "The two paths differ in whether Zn58–O63 and Hf171–O255 change, so some of the functionals' spread may come from that.", "HSE06": 0.74, "HISS": 1.01, "r²SCAN": 0.77}, {"member": "50%: a vacancy of O, with amorphous InGaZnO₄", "note": "In HSE06 and r²SCAN an atom over 5 Å away moves by over 0.4 Å between the ends, so the energies may include a change in the stack itself. In r²SCAN another route's end, with the products placed otherwise, lies 1.11 eV under this one's, so the barrier from there is that much higher. The two paths differ in whether In21–O227 and Ga2–O91 change, so some of the functionals' spread may come from that.", "HSE06": 0.63, "HISS": 0.78, "r²SCAN": 0.63}, {"member": "75%: a vacancy of O, with amorphous In₃GaZn₂O₈", "note": "In r²SCAN another route's end, with the products placed otherwise, lies 0.71 eV under this one's, so the barrier from there is that much higher.", "HSE06": 0.88, "HISS": 1.08, "r²SCAN": 0.84}], "agreement": {"margin": 0.05, "all methods": {"on_each_member's_sign": {"agree": 3, "disagree": 0}, "on_each_pair's_order": {"agree": 3, "disagree": 0}}, "HISS against HSE06": {"on_each_member's_sign": {"agree": 3, "disagree": 0}, "on_each_pair's_order": {"agree": 3, "disagree": 0}, "mean_difference": 0.207, "mean_absolute_difference_as_percent_of_the_mean_size": 27.6, "mean_absolute_difference_in_changes_between_members_as_percent_of_their_mean_size": 48.0}, "r²SCAN against HSE06": {"on_each_member's_sign": {"agree": 3, "disagree": 0}, "on_each_pair's_order": {"agree": 3, "disagree": 0}, "mean_difference": -0.00333, "mean_absolute_difference_as_percent_of_the_mean_size": 3.1, "mean_absolute_difference_in_changes_between_members_as_percent_of_their_mean_size": 28.0}}}, {"quantity": "the reverse barrier, in eV", "methods_and_checks": ["Plane-wave PAW DFT, with waves that fade out about a cutoff of 510 eV and end at 561, the one k-point (¼, ¼, ¼) and 0.01 eV of Gaussian smearing. A learned potential proposed each route, and r²SCAN and HSE06 each relaxed its ends and its elastic band, unless a member's note says otherwise. The other hybrids are single points on HSE06's path, and the other functionals on r²SCAN's. Each member has its own lowest route, so the partner atoms can differ, as well as what the series changes. A route has a start and an end. Each is this route's own local minimum, with the reactants or the products side by side, and their lowest form can lie well under it. Against 10 measured activation energies of H₂'s reaction with dangling bonds and of the H's loss, with zero-point terms, HSE06 was 0.35 eV off on average (16% of their size). That missed our marks, but beat predicting no change between like cases. The others' mean misses were: HISS 0.36 eV (17%), r²SCAN 0.39 eV (18%). At the Si and Ge of a channel, its barriers counted from H₂ in the gas were on average 0.33 eV too low (21%), and its energies to free an H atom 0.48 eV too high (18%). Some of the measured barriers count from H₂ dissolved in the oxide, which could move that first error by 0.1 eV (6%) either way. Those are all in Si, SiGe, SiC or SiO₂, and no other material's, passivant's or step's energy was checked."], "members": [{"member": "25%: a vacancy of O, with amorphous InGa₃Zn₂O₈", "note": "The two paths differ in whether Zn58–O63 and Hf171–O255 change, so some of the functionals' spread may come from that.", "HSE06": 1.36, "HISS": 1.47, "r²SCAN": 1.32}, {"member": "50%: a vacancy of O, with amorphous InGaZnO₄", "note": "In HSE06 and r²SCAN an atom over 5 Å away moves by over 0.4 Å between the ends, so the energies may include a change in the stack itself. In r²SCAN another route's end, with the products placed otherwise, lies 1.11 eV under this one's, so the barrier from there is that much higher. The two paths differ in whether In21–O227 and Ga2–O91 change, so some of the functionals' spread may come from that.", "HSE06": 0.96, "HISS": 1.04, "r²SCAN": 0.83}, {"member": "75%: a vacancy of O, with amorphous In₃GaZn₂O₈", "note": "In r²SCAN another route's end, with the products placed otherwise, lies 0.71 eV under this one's, so the barrier from there is that much higher.", "HSE06": 0.76, "HISS": 0.78, "r²SCAN": 0.65}], "agreement": {"margin": 0.05, "all methods": {"on_each_member's_sign": {"agree": 3, "disagree": 0}, "on_each_pair's_order": {"agree": 3, "disagree": 0}}, "HISS against HSE06": {"on_each_member's_sign": {"agree": 3, "disagree": 0}, "on_each_pair's_order": {"agree": 3, "disagree": 0}, "mean_difference": 0.07, "mean_absolute_difference_as_percent_of_the_mean_size": 6.8, "mean_absolute_difference_in_changes_between_members_as_percent_of_their_mean_size": 15.0}, "r²SCAN against HSE06": {"on_each_member's_sign": {"agree": 3, "disagree": 0}, "on_each_pair's_order": {"agree": 3, "disagree": 0}, "mean_difference": -0.0933, "mean_absolute_difference_as_percent_of_the_mean_size": 9.1, "mean_absolute_difference_in_changes_between_members_as_percent_of_their_mean_size": 15.0}}}, {"quantity": "the reaction energy, in eV", "methods_and_checks": ["Plane-wave PAW DFT, with waves that fade out about a cutoff of 510 eV and end at 561, the one k-point (¼, ¼, ¼) and 0.01 eV of Gaussian smearing. A learned potential proposed each route, and r²SCAN and HSE06 each relaxed its ends and its elastic band, unless a member's note says otherwise. The other hybrids are single points on HSE06's path, and the other functionals on r²SCAN's. Each member has its own lowest route, so the partner atoms can differ, as well as what the series changes. A route has a start and an end. Each is this route's own local minimum, with the reactants or the products side by side, and their lowest form can lie well under it. Against 10 measured activation energies of H₂'s reaction with dangling bonds and of the H's loss, with zero-point terms, HSE06 was 0.35 eV off on average (16% of their size). That missed our marks, but beat predicting no change between like cases. The others' mean misses were: HISS 0.36 eV (17%), r²SCAN 0.39 eV (18%). At the Si and Ge of a channel, its barriers counted from H₂ in the gas were on average 0.33 eV too low (21%), and its energies to free an H atom 0.48 eV too high (18%). Some of the measured barriers count from H₂ dissolved in the oxide, which could move that first error by 0.1 eV (6%) either way. Those are all in Si, SiGe, SiC or SiO₂, and no other material's, passivant's or step's energy was checked."], "members": [{"member": "25%: a vacancy of O, with amorphous InGa₃Zn₂O₈", "note": "The two paths differ in whether Zn58–O63 and Hf171–O255 change, so some of the functionals' spread may come from that.", "HSE06": -0.62, "HISS": -0.46, "r²SCAN": -0.55}, {"member": "50%: a vacancy of O, with amorphous InGaZnO₄", "note": "In HSE06 and r²SCAN an atom over 5 Å away moves by over 0.4 Å between the ends, so the energies may include a change in the stack itself. In r²SCAN another route's end, with the products placed otherwise, lies 1.11 eV under this one's, so the barrier from there is that much higher. The two paths differ in whether In21–O227 and Ga2–O91 change, so some of the functionals' spread may come from that.", "HSE06": -0.33, "HISS": -0.26, "r²SCAN": -0.2}, {"member": "75%: a vacancy of O, with amorphous In₃GaZn₂O₈", "note": "In r²SCAN another route's end, with the products placed otherwise, lies 0.71 eV under this one's, so the barrier from there is that much higher.", "HSE06": 0.13, "HISS": 0.3, "r²SCAN": 0.19}], "agreement": {"margin": 0.05, "all methods": {"on_each_member's_sign": {"agree": 3, "disagree": 0}, "on_each_pair's_order": {"agree": 3, "disagree": 0}}, "HISS against HSE06": {"on_each_member's_sign": {"agree": 3, "disagree": 0}, "on_each_pair's_order": {"agree": 3, "disagree": 0}, "mean_difference": 0.133, "mean_absolute_difference_as_percent_of_the_mean_size": 37.0, "mean_absolute_difference_in_changes_between_members_as_percent_of_their_mean_size": 13.3}, "r²SCAN against HSE06": {"on_each_member's_sign": {"agree": 3, "disagree": 0}, "on_each_pair's_order": {"agree": 3, "disagree": 0}, "mean_difference": 0.0867, "mean_absolute_difference_as_percent_of_the_mean_size": 24.1, "mean_absolute_difference_in_changes_between_members_as_percent_of_their_mean_size": 9.3}}}]}